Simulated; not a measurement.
{"series": "Responses to fields and strains: Hf0.5Zr0.5O2 with 4 X on cation sites and 4 N on anion sites, in a cell of 32 formula units, stress-free", "what_changes": "the element X", "about": "These values are gathered from the members' own records, and the series may have further members that aren't given here. A pair of members is compared in the methods that have both. The methods disagree on it if two put it in opposite orders, each by more than any stated margin, and it's otherwise too close to tell if one is within that margin. Signs are counted likewise. A percentage is null where the mean size is within the margin. Agreement between methods doesn't show that they're right.", "quantities": [{"quantity": "the polar phase's mean static permittivity", "methods_and_checks": ["DFT, for one domain at 0 K, from structures that the learned potential PET-MAD proposed. Each functional has its own relaxations. Against measurements, the static permittivity of stress-free cells in r²SCAN+rVV10 had errors of −31 to +145% (8 values) in HfO2 and its alloys and −11 to +27% (6 values) in ZrO2 and its alloys."], "members": [{"member": "Nb", "r²SCAN+rVV10": 25.5, "r²SCAN": 26.4, "PBEsol": 26.9, "LDA": 25.1, "HSE06": 25.5}, {"member": "Ta", "r²SCAN+rVV10": 24.4, "r²SCAN": 25.3, "PBEsol": 25.7, "LDA": 24.2, "HSE06": 24.2}, {"member": "V", "note": "In r²SCAN and HSE06 the polar cell lies 27 to 30% of the way from the pure phase to the tetragonal phase, so its piezoelectric constants can be far from an undistorted one's.", "r²SCAN+rVV10": 28.1, "r²SCAN": 28.6, "PBEsol": 29.8, "LDA": 27.5, "HSE06": 27.7}], "agreement": {"margin": 0.3, "all methods": {"on_each_member's_sign": {"agree": 3, "disagree": 0}, "on_each_pair's_order": {"agree": 3, "disagree": 0}}, "r²SCAN against r²SCAN+rVV10": {"on_each_member's_sign": {"agree": 3, "disagree": 0}, "on_each_pair's_order": {"agree": 3, "disagree": 0}, "mean_difference": 0.767, "mean_absolute_difference_as_percent_of_the_mean_size": 2.9, "mean_absolute_difference_in_changes_between_members_as_percent_of_their_mean_size": 10.8}, "PBEsol against r²SCAN+rVV10": {"on_each_member's_sign": {"agree": 3, "disagree": 0}, "on_each_pair's_order": {"agree": 3, "disagree": 0}, "mean_difference": 1.47, "mean_absolute_difference_as_percent_of_the_mean_size": 5.6, "mean_absolute_difference_in_changes_between_members_as_percent_of_their_mean_size": 10.8}, "LDA against r²SCAN+rVV10": {"on_each_member's_sign": {"agree": 3, "disagree": 0}, "on_each_pair's_order": {"agree": 3, "disagree": 0}, "mean_difference": -0.4, "mean_absolute_difference_as_percent_of_the_mean_size": 1.5, "mean_absolute_difference_in_changes_between_members_as_percent_of_their_mean_size": 10.8}, "HSE06 against r²SCAN+rVV10": {"on_each_member's_sign": {"agree": 3, "disagree": 0}, "on_each_pair's_order": {"agree": 3, "disagree": 0}, "mean_difference": -0.2, "mean_absolute_difference_as_percent_of_the_mean_size": 0.8, "mean_absolute_difference_in_changes_between_members_as_percent_of_their_mean_size": 10.8}}}, {"quantity": "the polar phase's e33, in C/m²", "methods_and_checks": ["DFT, for one domain at 0 K, from structures that the learned potential PET-MAD proposed. Each functional has its own relaxations. Signs are for an axis along the polarisation, as counted from the fluorite structure. This quantity wasn't checked against measurements in HfO2 or ZrO2."], "members": [{"member": "Nb", "r²SCAN+rVV10": -1.39, "r²SCAN": -1.29, "PBEsol": -1.29, "LDA": -1.43, "HSE06": -1.31}, {"member": "Ta", "r²SCAN+rVV10": -1.31, "r²SCAN": -1.21, "PBEsol": -1.22, "LDA": -1.37, "HSE06": -1.21}, {"member": "V", "note": "In r²SCAN and HSE06 the polar cell lies 27 to 30% of the way from the pure phase to the tetragonal phase, so its piezoelectric constants can be far from an undistorted one's.", "r²SCAN+rVV10": -2.04, "r²SCAN": -2.06, "PBEsol": -1.97, "LDA": -2.13, "HSE06": -2.23}], "agreement": {"margin": 0.015, "all methods": {"on_each_member's_sign": {"agree": 3, "disagree": 0}, "on_each_pair's_order": {"agree": 3, "disagree": 0}}, "r²SCAN against r²SCAN+rVV10": {"on_each_member's_sign": {"agree": 3, "disagree": 0}, "on_each_pair's_order": {"agree": 3, "disagree": 0}, "mean_difference": 0.06, "mean_absolute_difference_as_percent_of_the_mean_size": 4.6, "mean_absolute_difference_in_changes_between_members_as_percent_of_their_mean_size": 16.4}, "PBEsol against r²SCAN+rVV10": {"on_each_member's_sign": {"agree": 3, "disagree": 0}, "on_each_pair's_order": {"agree": 3, "disagree": 0}, "mean_difference": 0.0867, "mean_absolute_difference_as_percent_of_the_mean_size": 5.5, "mean_absolute_difference_in_changes_between_members_as_percent_of_their_mean_size": 4.1}, "LDA against r²SCAN+rVV10": {"on_each_member's_sign": {"agree": 3, "disagree": 0}, "on_each_pair's_order": {"agree": 3, "disagree": 0}, "mean_difference": -0.0633, "mean_absolute_difference_as_percent_of_the_mean_size": 4.0, "mean_absolute_difference_in_changes_between_members_as_percent_of_their_mean_size": 6.8}, "HSE06 against r²SCAN+rVV10": {"on_each_member's_sign": {"agree": 3, "disagree": 0}, "on_each_pair's_order": {"agree": 3, "disagree": 0}, "mean_difference": -0.00333, "mean_absolute_difference_as_percent_of_the_mean_size": 7.8, "mean_absolute_difference_in_changes_between_members_as_percent_of_their_mean_size": 39.7}}}, {"quantity": "the polar phase's d33 with its plane clamped, in pm/V", "methods_and_checks": ["DFT, for one domain at 0 K, from structures that the learned potential PET-MAD proposed. Each functional has its own relaxations. Signs are for an axis along the polarisation, as counted from the fluorite structure. This quantity wasn't checked against measurements in HfO2 or ZrO2."], "members": [{"member": "Nb", "r²SCAN+rVV10": -3.46, "r²SCAN": -3.2, "PBEsol": -3.34, "LDA": -3.57, "HSE06": -3.18}, {"member": "Ta", "r²SCAN+rVV10": -3.2, "r²SCAN": -2.95, "PBEsol": -3.09, "LDA": -3.34, "HSE06": -2.87}, {"member": "V", "note": "In r²SCAN and HSE06 the polar cell lies 27 to 30% of the way from the pure phase to the tetragonal phase, so its piezoelectric constants can be far from an undistorted one's. The polar phase's softest strain has a modulus of 42 GPa in r²SCAN+rVV10, 36 GPa in r²SCAN, 36 GPa in PBEsol, 54 GPa in LDA and 30 GPa in HSE06, so the constants d that involve it are uncertain.", "r²SCAN+rVV10": -5.71, "r²SCAN": -5.85, "PBEsol": -5.86, "LDA": -5.94, "HSE06": -6.37}], "agreement": {"margin": 0.05, "all methods": {"on_each_member's_sign": {"agree": 3, "disagree": 0}, "on_each_pair's_order": {"agree": 3, "disagree": 0}}, "r²SCAN against r²SCAN+rVV10": {"on_each_member's_sign": {"agree": 3, "disagree": 0}, "on_each_pair's_order": {"agree": 3, "disagree": 0}, "mean_difference": 0.123, "mean_absolute_difference_as_percent_of_the_mean_size": 5.3, "mean_absolute_difference_in_changes_between_members_as_percent_of_their_mean_size": 15.9}, "PBEsol against r²SCAN+rVV10": {"on_each_member's_sign": {"agree": 3, "disagree": 0}, "on_each_pair's_order": {"agree": 3, "disagree": 0}, "mean_difference": 0.0267, "mean_absolute_difference_as_percent_of_the_mean_size": 3.1, "mean_absolute_difference_in_changes_between_members_as_percent_of_their_mean_size": 10.8}, "LDA against r²SCAN+rVV10": {"on_each_member's_sign": {"agree": 3, "disagree": 0}, "on_each_pair's_order": {"agree": 3, "disagree": 0}, "mean_difference": -0.16, "mean_absolute_difference_as_percent_of_the_mean_size": 3.9, "mean_absolute_difference_in_changes_between_members_as_percent_of_their_mean_size": 4.8}, "HSE06 against r²SCAN+rVV10": {"on_each_member's_sign": {"agree": 3, "disagree": 0}, "on_each_pair's_order": {"agree": 3, "disagree": 0}, "mean_difference": -0.0167, "mean_absolute_difference_as_percent_of_the_mean_size": 10.3, "mean_absolute_difference_in_changes_between_members_as_percent_of_their_mean_size": 39.4}}}, {"quantity": "the tetragonal phase's mean static permittivity", "methods_and_checks": ["DFT, for one domain at 0 K, from structures that the learned potential PET-MAD proposed. Each functional has its own relaxations. Against measurements, the static permittivity of stress-free cells in r²SCAN+rVV10 had errors of −31 to +145% (8 values) in HfO2 and its alloys and −11 to +27% (6 values) in ZrO2 and its alloys."], "members": [{"member": "Nb", "note": "In r²SCAN, PBEsol and HSE06 the tetragonal cell has distorted with the cell's own period, and only 61 to 79% of the Hf and Zr that could have eight bonds keep them. That can halve its permittivity. The other methods are in a less distorted form.", "r²SCAN+rVV10": 59.0, "r²SCAN": 56.7, "PBEsol": 37.1, "LDA": 58.7, "HSE06": 46.6}, {"member": "Ta", "note": "In every method the tetragonal cell has distorted with the cell's own period, and only 71 to 75% of the Hf and Zr that could have eight bonds keep them. That can halve its permittivity. The tetragonal phase's atoms moved further after its cell was relaxed, which leaves a stress of 0.7 GPa in r²SCAN+rVV10.", "r²SCAN+rVV10": 46.7, "r²SCAN": 59.5, "PBEsol": 51.2, "LDA": 46.9, "HSE06": 50.8}, {"member": "V", "note": "In every method the tetragonal cell has distorted with the cell's own period, and only 43 to 68% of the Hf and Zr that could have eight bonds keep them. That can halve its permittivity.", "r²SCAN+rVV10": 37.1, "r²SCAN": 37.8, "PBEsol": 38.8, "LDA": 38.9, "HSE06": 36.4}], "agreement": {"margin": 0.5, "all methods": {"on_each_member's_sign": {"agree": 3, "disagree": 0}, "on_each_pair's_order": {"agree": 1, "disagree": 2}}, "r²SCAN against r²SCAN+rVV10": {"on_each_member's_sign": {"agree": 3, "disagree": 0}, "on_each_pair's_order": {"agree": 2, "disagree": 1}, "mean_difference": 3.73, "mean_absolute_difference_as_percent_of_the_mean_size": 11.1, "mean_absolute_difference_in_changes_between_members_as_percent_of_their_mean_size": 68.9}, "PBEsol against r²SCAN+rVV10": {"on_each_member's_sign": {"agree": 3, "disagree": 0}, "on_each_pair's_order": {"agree": 1, "disagree": 2}, "mean_difference": -5.23, "mean_absolute_difference_as_percent_of_the_mean_size": 19.7, "mean_absolute_difference_in_changes_between_members_as_percent_of_their_mean_size": 120.5}, "LDA against r²SCAN+rVV10": {"on_each_member's_sign": {"agree": 3, "disagree": 0}, "on_each_pair's_order": {"agree": 3, "disagree": 0}, "mean_difference": 0.567, "mean_absolute_difference_as_percent_of_the_mean_size": 1.6, "mean_absolute_difference_in_changes_between_members_as_percent_of_their_mean_size": 9.6}, "HSE06 against r²SCAN+rVV10": {"on_each_member's_sign": {"agree": 3, "disagree": 0}, "on_each_pair's_order": {"agree": 2, "disagree": 1}, "mean_difference": -3.0, "mean_absolute_difference_as_percent_of_the_mean_size": 12.0, "mean_absolute_difference_in_changes_between_members_as_percent_of_their_mean_size": 75.3}}}, {"quantity": "the monoclinic phase's mean static permittivity", "methods_and_checks": ["DFT, for one domain at 0 K, from structures that the learned potential PET-MAD proposed. Each functional has its own relaxations. Against measurements, the static permittivity of stress-free cells in r²SCAN+rVV10 had errors of −31 to +145% (8 values) in HfO2 and its alloys and −11 to +27% (6 values) in ZrO2 and its alloys."], "members": [{"member": "Nb", "r²SCAN+rVV10": 20.7, "r²SCAN": 21.2, "PBEsol": 21.7, "LDA": 20.5, "HSE06": 20.4}, {"member": "Ta", "r²SCAN+rVV10": 19.8, "r²SCAN": 20.2, "PBEsol": 20.7, "LDA": 19.7, "HSE06": 19.4}, {"member": "V", "r²SCAN+rVV10": 20.2, "r²SCAN": 20.7, "PBEsol": 22.6, "LDA": 20.1, "HSE06": 19.8}], "agreement": {"margin": 0.2, "all methods": {"on_each_member's_sign": {"agree": 3, "disagree": 0}, "on_each_pair's_order": {"agree": 2, "disagree": 1}}, "r²SCAN against r²SCAN+rVV10": {"on_each_member's_sign": {"agree": 3, "disagree": 0}, "on_each_pair's_order": {"agree": 3, "disagree": 0}, "mean_difference": 0.467, "mean_absolute_difference_as_percent_of_the_mean_size": 2.3, "mean_absolute_difference_in_changes_between_members_as_percent_of_their_mean_size": 11.1}, "PBEsol against r²SCAN+rVV10": {"on_each_member's_sign": {"agree": 3, "disagree": 0}, "on_each_pair's_order": {"agree": 2, "disagree": 1}, "mean_difference": 1.43, "mean_absolute_difference_as_percent_of_the_mean_size": 7.1, "mean_absolute_difference_in_changes_between_members_as_percent_of_their_mean_size": 166.7}, "LDA against r²SCAN+rVV10": {"on_each_member's_sign": {"agree": 3, "disagree": 0}, "on_each_pair's_order": {"agree": 3, "disagree": 0}, "mean_difference": -0.133, "mean_absolute_difference_as_percent_of_the_mean_size": 0.7, "mean_absolute_difference_in_changes_between_members_as_percent_of_their_mean_size": 11.1}, "HSE06 against r²SCAN+rVV10": {"on_each_member's_sign": {"agree": 3, "disagree": 0}, "on_each_pair's_order": {"agree": 3, "disagree": 0}, "mean_difference": -0.367, "mean_absolute_difference_as_percent_of_the_mean_size": 1.8, "mean_absolute_difference_in_changes_between_members_as_percent_of_their_mean_size": 11.1}}}]}